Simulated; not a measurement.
{"formula": "Na6MnTe4", "space_group": "P6_3mc", "property": "surface energy and band edges", "of": {"face": "(1 1 -2 0)", "termination": "Na (out of NaTe), with Te (out of NaTe) at 0.52 Å and Na at 0.65 Å beneath it as cut"}, "method": {"name": "r²SCAN+rVV10 on a slab, with HSE06 for the band edges that are marked so", "program": "dft", "known_error": "Magnets with a gap are untested, and on ten faces of other crystals ionisation energies were on average 0.8 eV too low in r²SCAN and 0.4 eV off in HSE06, and up to 1.7 and 1.1 too low."}, "notes": ["Those differ slightly, which adds to the error of any difference between the runs, and can by itself fail a check.", "The slab was started in the crystal's magnetic order, and no other was tried at the face.", "The moments are sizes, for each element's outermost atoms, however deep those lie. Each is within a sphere whose radius is about 0.4 of its atom's shortest bond, so a change in that bond at the face changes the value by that alone.", "The cut isn't flat, but goes round some atoms.", "The slab's atoms weren't shaken in DFT, so any distortion that orders the orbitals at the face may have been missed. In our tests with a U on six faces whose ions have a choice of orbitals, shaking lowered two surface energies, by 12 and 23%.", "The slab is bare and stoichiometric. A learned potential (PET-OMat) chose its cut and starting positions, from which r²SCAN+rVV10 relaxed it, with its middle held. A reconstruction may have been missed.", "The remaining notes are on the crystal's structure and ground state.", "Without a U, the gap in r²SCAN+rVV10 of a compound with moments on an open d shell can be several times too narrow.", "With spin–orbit coupling a gap in r²SCAN+rVV10 is usually too narrow, so it needn't be nearer the real one than the gap without.", "r²SCAN+rVV10 can choose the wrong magnetic order, or give one to a crystal that really has none."], "caution": "The crystal's structure or ground state is in some doubt; see the notes after the results.", "structure": {"cell": {"a": 9.999, "c": 7.62}, "sites": [["Na", "6c", 0.1498, 0.8502, 0], ["Na", "6c", 0.4738, 0.5262, 0.3271], ["Mn", "2b", "1/3", "2/3", 0.7056], ["Te", "2b", "1/3", "2/3", 0.0644], ["Te", "6c", 0.1842, 0.8158, 0.5964]], "relaxed_in": "r²SCAN+rVV10", "starting_structure": "a measured one from the Crystallography Open Database", "slab": {"atoms": 220, "thickness_A": 25.0, "surface_cell": {"a": 15.24, "b": 17.32, "gamma": 90.0}}}, "values": {"surface_energy_J_per_m2": 0.36, "ionisation_energy_eV": 3.79, "electron_affinity_eV": 1.52, "ionisation_energy_hse06_eV": 4.13, "electron_affinity_hse06_eV": 1.53, "gap_at_face_eV": 2.27, "tensile_surface_stress_averaged_over_directions_N_per_m": 0.0, "outer_atoms_move_out_from_slab_middle_A": {"Na": -0.14}, "moment_within_spheres_of_topmost_atoms_μB": {"Mn": 4.36}, "their_moment_within_spheres_in_the_crystal_μB": {"Mn": 4.32}}, "ground_state": {"method": "r²SCAN+rVV10", "program": "dft", "energy_above_hull_meV_per_atom": 6, "magnetic_order": "antiferromagnetic"}, "notes_on_the_results": {"notes": ["The cut breaks 15.2 Na–Te (3.03 to 3.80 Å) bonds per nm², besides 3.0 Na–Mn (3.47 Å) contacts, for the two new faces together.", "The values leave out spin–orbit coupling, which takes the crystal's gap from 2.27 to 2.17 eV, and can move both band edges.", "The remaining notes are on the crystal's structure and ground state.", "The ground state's band edges weren't searched for again with spin–orbit coupling, so its gap with that may be too wide."]}, "run_times": {"this_property": ["The learned potential PET-OMat, first guess at the structure, which DFT may not use (44 atoms): 9 s on 4 vCPUs (AMD EPYC).", "The learned potential PET-OMat, screening and relaxations of candidate slabs, 6 runs: from 12 s (at most 96 atoms) to 6.3 min (at most 165 atoms, 3 faces) on 16 vCPUs (AMD EPYC), summing to 23 min.", "r²SCAN+rVV10 relaxation in a fixed cell, 3 runs (spin-polarised, cell with vacuum, 4 steps): from 3.0 min (88 atoms, 4 k-points) to 7.6 min (132 atoms, 4 k-points) on 16 vCPUs (AMD EPYC), summing to 16 min.", "r²SCAN+rVV10 relaxation in a fixed cell (220 atoms, 2 k-points, spin-polarised, cell with vacuum, 4 steps): 5.7 min on 32 vCPUs (AMD EPYC).", "r²SCAN+rVV10 single point, 15 runs (spin-polarised): from 30 s (44 atoms, 12 k-points) to 24 min (88 atoms, 36 k-points, cell with vacuum) on 16 vCPUs, summing to 80 min.", "r²SCAN+rVV10 single point, 5 runs (spin-polarised): from 4.3 min (220 atoms, 4 k-points, cell with vacuum) to 43 min (176 atoms, 15 k-points, cell with vacuum) on 32 vCPUs, summing to 96 min.", "r²SCAN+rVV10 single point with band energies, 2 runs (spin-polarised): 38 s (44 atoms, 16 k-points, bands at 1 k-point) and 16 min (132 atoms, 4 k-points, bands at 14 k-points, cell with vacuum) on 16 vCPUs (AMD EPYC).", "r²SCAN+rVV10 single point with band energies (220 atoms, 4 k-points, bands at 14 k-points, spin-polarised, cell with vacuum): 40 min on 32 vCPUs (Intel Xeon).", "HSE06 single point (44 atoms, 4 k-points, spin-polarised): 61 s on 32 vCPUs (AMD EPYC).", "PBEsol+U single point (44 atoms, 3 k-points, spin-polarised): 31 s on 4 vCPUs (AMD EPYC).", "HSE06 single point (44 atoms, 4 k-points, spin-polarised): 22 min on 32 vCPUs (AMD EPYC).", "HSE06 single point, 2 runs (1 k-point, spin-polarised, cell with vacuum): 3.7 min (88 atoms) and 9.8 min (132 atoms) on 16 vCPUs (AMD EPYC).", "Together these used 127 vCPU-hours.", "These runs were for 5 cuts of its faces together."]}}